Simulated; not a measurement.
{"formula": "V2FeB2", "space_group": "Immm", "property": "orbital make-up of the electronic states", "method": {"name": "r²SCAN, with Löwdin's projections of the states", "program": "our DFT code", "known_error": "In our tests on 61 crystals, our DFT code and VASP agreed within 0.05 eV on a centre and 1 point on a share nine times in ten, but another choice of orbitals often changes a share by 10 to 60% of itself, and typically moves a centre by 0.1 eV, or by 0.3 for an early metal's d and 0.7 for a metal's p."}, "notes": ["Our DFT code projects the states on free atoms' orbitals, made orthogonal by Löwdin's method, and our own script averages over energy, so counts and shares are approximate.", "A shell's centre is the mean energy of the middle 80% of its filled states, over all its element's atoms, and its marks are the means around their 10% and 90% points. Its count includes its share of the bonds, so a formally empty shell has one too.", "Energies are from the Fermi level, and states are counted down to −12 eV, or −17 for V 3d and B 2p. A shell may have gaps between its marks, so its centre is a mean and needn't be a level. Weight in a distant band can pull a mark far out, and the centre too.", "Densities of states are of both spins, and are converged to about 5%, except beside narrow peaks and in dips. Those at the Fermi level are averaged over about 0.1 eV, so beside a steep edge they take in its tail.", "The rest of the states lies in shells that aren't named, such as most elements' outer s, or in no orbital, as between the atoms. Most metals' empty p shells aren't projected on, so their neighbours' counts and shares take in part of that weight.", "The remaining notes are on the crystal's structure and ground state.", "r²SCAN puts the magnetic metals Cr, Fe and Co too low in energy beside many of their compounds, so one that has been made can seem unstable, most of all where that element is among its competing phases.", "r²SCAN can give a metal moments that are too large, or that the real one lacks, and can choose the wrong order."], "values": {"filled_shells": {"V 3d": {"electrons_per_atom": 3.9, "centre_eV": -2.3, "lower_mark_eV": -5.6, "upper_mark_eV": -0.6}, "Fe 3d": {"electrons_per_atom": 6.7, "centre_eV": -2.9, "lower_mark_eV": -5.1, "upper_mark_eV": -0.9}, "B 2p": {"electrons_per_atom": 2.7, "centre_eV": -4.29, "lower_mark_eV": -7.8, "upper_mark_eV": -1.8}}, "states_at_the_fermi_level_per_eV_per_atom": 0.43, "mean_states_per_eV_per_atom_in_ranges_from_the_fermi_level": {"−1.5 to 0 eV": 0.63, "−0.3 to 0 eV": 0.39, "0 to 0.3 eV": 0.49, "0 to 1.5 eV": 0.67}, "shares_at_the_fermi_level_percent": {"V 3d": 60, "Fe 3d": 29, "B 2p": 8, "the rest": 3}, "states_at_the_fermi_level_per_eV_per_atom_of_its_element": {"V 3d": 0.65, "Fe 3d": 0.64, "B 2p": 0.083}}, "structure": {"cell": {"a": 3.047, "b": 4.547, "c": 6.788}, "sites": [["V", "4i", 0, 0, 0.2909], ["Fe", "2b", 0, 0.5, 0.5], ["B", "4g", 0, 0.3099, 0]], "relaxed_in": "r²SCAN", "starting_structure": "a guess, made by putting other elements into a known structure and scaling its cell"}, "ground_state": {"method": "r²SCAN", "program": "our DFT code", "energy_above_hull_meV_per_atom": 126, "magnetic_order": "ferromagnetic"}, "notes_on_the_results": {"notes": ["Within 1.5 eV of the Fermi level the density of states, per eV and atom and averaged over about 0.1 eV, is highest (1.08) at the upper end of that range. Within 1.5 eV of the Fermi level it is lowest (0.38) at −0.20 eV.", "The remaining notes are on the crystal's structure and ground state.", "Another structure of this formula, one from Alexandria in space group P4/mbm, lies 75 meV per atom below the crystal."]}, "run_times": {"this_property": ["Our DFT code, r²SCAN single point with density of states (5 atoms, 14×14×14 k-mesh, 26×26×26 k-mesh for the density of states, spin-polarised): 41 s on 16 vCPUs (AMD EPYC)."]}}